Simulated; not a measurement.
{"formula": "Sr5Ag2Au", "space_group": "I4/mcm", "property": "Bader charges", "method": {"name": "r²SCAN, with Bader's analysis of the density", "program": "our DFT code", "known_error": "In our tests on over 100 crystals, our DFT code's and VASP's mean charges of an element differed by 0.01 e in the median, and by about 0.3 e at most, in perchlorates, where our DFT code's match a calculation with all the electrons."}, "notes": ["A Bader charge is not an oxidation state: in a salt it's usually smaller, and in an alloy it also counts how the atoms share the space.", "Our own script averages the atoms' charges, and gives any maximum of the density on a bond between two like atoms of a non-metal or metalloid to those atoms.", "Electrons between the atoms, as in an electride, count as an atom's unless the density has a maximum there.", "The values leave out spin–orbit coupling."], "values": {"mean_charges_e": {"Sr": 1.16, "Ag": -1.62, "Au": -2.37}, "mean_basin_volumes_Å3": {"Sr": 25.6, "Ag": 42.7, "Au": 58.9}, "electrons_outside_the_atoms_per_formula_unit": 0.22}, "structure": {"cell": {"a": 8.283, "c": 16.171}, "sites": [["Sr", "4c", 0, 0, 0], ["Sr", "16l", 0.1735, 0.6735, 0.1463], ["Ag", "8h", 0.3812, 0.8812, 0], ["Au", "4a", 0, 0, 0.25]], "relaxed_in": "r²SCAN", "starting_structure": "a calculated one from the Alexandria database"}, "ground_state": {"method": "r²SCAN", "program": "our DFT code", "energy_above_hull_meV_per_atom": 27, "magnetic_order": "none"}, "notes_on_the_results": {"notes": ["The density has maxima away from the nuclei, whose 0.22 electrons per formula unit belong to no atom."]}, "run_times": {"this_property": ["Our DFT code, r²SCAN single point with Bader charges (16 atoms, 200 k-points): 15 s on 16 vCPUs (AMD EPYC)."]}}